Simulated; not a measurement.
{"formula": "SiI3", "space_group": "R-3", "property": "spin–orbit splittings at the band edges", "method": {"name": "r²SCAN with spin–orbit coupling", "program": "dft", "known_error": "In our tests on 11 semiconductors with no atom heavier than tellurium, r²SCAN's split-off energies were typically 5% under the measured ones (in Carrier and Wei, arXiv:cond-mat/0403409), while its gaps are usually too narrow, and its spin splittings have had only one test against measurement (Sakano et al., arXiv:1205.3005)."}, "notes": ["The bands, and so the gap, were made self-consistent with spin–orbit coupling, with no atom moved.", "The crystal has an inversion, which with time reversal keeps every level twofold, so no band's spins are split.", "Coordinates of k are in the reciprocal axes of the conventional cell.", "The remaining notes are on the crystal's structure and ground state.", "In a crystal of molecules, the gap in r²SCAN+rVV10 was typically 35 to 45% narrower than by G₀W₀ in our tests.", "With spin–orbit coupling a gap in r²SCAN+rVV10 is usually too narrow, so it needn't be nearer the real one than the gap without."], "structure": {"cell": {"a": 7.158, "c": 22.121}, "sites": [["Si", "6c", 0, 0, 0.0528], ["I", "18f", 0.0057, 0.3286, 0.086]], "relaxed_in": "r²SCAN+rVV10", "starting_structure": "a measured one from the Crystallography Open Database"}, "values": {"r²SCAN_gap_without_the_coupling_eV": 3.14, "r²SCAN_gap_with_the_coupling_eV": 2.99, "valence_top_at": "zone-boundary point k = (0, 0.5, 1)", "conduction_bottom_at": "near k = (0.33, 0.32, 0.35)", "valence_spin_splitting_meV": 0, "valence_spin_splitting_coefficient_α_eV_Å": 0, "conduction_spin_splitting_meV": 0, "conduction_spin_splitting_coefficient_α_eV_Å": 0}, "ground_state": {"method": "r²SCAN+rVV10", "program": "dft", "energy_above_hull_meV_per_atom": 0, "magnetic_order": "none"}, "notes_on_the_results": {"notes": ["Without the coupling, neither edge is a threefold level that lies clear of the other bands, so no split-off energy is given."]}, "run_times": {"this_property": ["r²SCAN single point, 2 runs (8 atoms): 7 s (32 k-points) and 11 s (128 k-points) on 4 vCPUs (AMD EPYC).", "r²SCAN single point with band energies, 3 runs (8 atoms, 32 k-points): from 12 s (bands at 30 k-points) to 18 s (bands at 53 k-points) on 4 vCPUs (AMD EPYC), summing to 47 s.", "r²SCAN+SOC single point with band energies (8 atoms, 32 k-points, with a search for the band edges over many further k-points): 9 s on 16 vCPUs (AMD EPYC).", "Together these used 6.7 vCPU-minutes."]}}